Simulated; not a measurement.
{"formula": "CsRbHfO3", "space_group": "Cmcm", "property": "relaxed structure and formation energy", "method": {"name": "r²SCAN", "program": "dft", "known_error": "On oxides and halides in our tests, it missed measured formation enthalpies by 0.07 eV per atom and volumes by 1% on average. Its competing phases and elements may have used any of our builds. Put on one zero, their energies agreed within 0.13 meV per atom in nine of ten, but about one magnetic run in fifty ended in another state."}, "notes": ["A learned potential took the relaxation's first steps, and DFT finished it. No distortion of lower symmetry was looked for, except any that an order of spins or orbitals brings, so the crystal may be unstable against one.", "The values with spin–orbit coupling rest on a further run, with no atom moved. All the others leave it out.", "The hull is built from a list of measured and predicted phases of these elements, in the same method. Most of those were relaxed by a learned potential and then loosely by DFT, which in a few left the potential's cell as it was.", "In our tests the cohesive energies of 22 transition metals missed by 0.4 eV per atom on average, and a compound carries its elements' errors in proportion.", "A label such as O1 counts that element's sites, in the structure's order.", "The formation energy is relative to bcc Cs, bcc Rb, hcp Hf and O₂ molecules.", "The gap in r²SCAN is typically 20 to 30% too narrow, by our tests."], "values": {"formation_energy_eV_per_atom": -2.683, "energy_above_hull_meV_per_atom": 20, "cohesive_energy_eV_per_atom": 5.4, "band_gap_eV": 4.01, "gap_is_direct": false, "least_direct_gap_eV": 4.04, "density_g_per_cm3": 5.75, "volume_Å3_per_atom": 21.4, "magnetic_order": "none", "formation_energy_with_spin_orbit_eV_per_atom": -2.682, "band_gap_with_spin_orbit_eV": 4.0, "least_direct_gap_with_spin_orbit_eV": 4.02, "dimensions_of_bonding": 3, "is_polar": false, "nearest_neighbours_Å": {"Hf–O": 1.92, "Rb–O": 2.76, "Cs–O": 3.04}, "neighbours": {"Cs": "4 O (2 at 3.04 and 2 at 3.41 Å, the nearest two 154° apart) [CsO₄, with angles of 93, 154 and 157°; 4 more O at 3.80 Å]", "Rb": "5 O (4 at 2.76 and 1 at 2.81 Å) [distorted RbO₅ square pyramid]", "Hf": "5 O (1 at 1.92 and 4 at 2.08 Å) [HfO₅ square pyramid]", "O1": "1 Hf at 1.92 Å, 1 Rb at 2.81 Å and 4 Cs (2 at 3.04 and 2 at 3.41 Å)", "O2": "2 Hf at 2.08 Å (102° apart) and 2 Rb at 2.76 Å"}, "shortest_distances_of_other_pairs_Å": {"Hf–Hf": 3.22, "Cs–Rb": 3.64, "Rb–Rb": 3.72, "Rb–Hf": 3.78, "Cs–Hf": 3.88}, "lowest_mixture_of_other_formulas": [{"formula": "Cs2HfO3", "space_group": "Cmcm", "share_of_atoms": 0.5, "formation_energy_eV_per_atom": -2.696, "structure_is_from": "the Materials Project"}, {"formula": "Rb2HfO3", "space_group": "Cmcm", "share_of_atoms": 0.5, "formation_energy_eV_per_atom": -2.698, "structure_is_by_analogy": true}], "energy_above_that_mixture_meV_per_atom": 14}, "structure": {"cell": {"a": 6.685, "b": 12.963, "c": 5.928}, "sites": [["Cs", "4c", 0, 0.2504, 0.25], ["Rb", "4c", 0, 0.5867, 0.25], ["Hf", "4c", 0, 0.9512, 0.25], ["O", "4c", 0, 0.8032, 0.25], ["O", "8e", 0.1956, 0, 0]], "relaxed_in": "r²SCAN", "before_relaxation": {"source": "a calculated one, made by putting other elements into a structure from the Materials Project or the Crystallography Open Database and relaxing it with the learned potential PET-OMat", "space_group": "Cmcm", "cell": {"a": 6.75, "b": 13.167, "c": 5.966}, "sites": [["Cs", "4c", 0, 0.2466, 0.25], ["Rb", "4c", 0, 0.5858, 0.25], ["Hf", "4c", 0, 0.9513, 0.25], ["O", "4c", 0, 0.8045, 0.25], ["O", "8e", 0.194, 0, 0]]}}, "notes_on_the_results": {"notes": ["Through its 5 O, Hf shares edges with 2 Hf. That count leaves out Cs and Rb.", "The crystal lies 20 meV per atom above another structure of this formula, one from our own calculations in space group P2_1/m. That structure has a formation energy of −2.703 eV per atom and 20.4 Å³ per atom, and is listed with 12 atoms in its primitive cell. On its own mesh of k-points, that structure's gap is 4.5 eV in r²SCAN.", "No moments survive from a start with parallel spins.", "The band gap is indirect, from the zone-boundary point k = (0, 1, 0) to Γ. The least direct gap lies at Γ. Here k is in the reciprocal axes of the conventional cell."]}, "run_times": {"relaxation_and_ground_state": ["The learned potential PET-MAD, first guess at the structure, which DFT may not use (12 atoms): 20 s on 4 vCPUs (Intel Xeon).", "r²SCAN single point, 3 runs (12 atoms): from 9 s (36 k-points) to 22 s (32 k-points, spin-polarised) on 4 vCPUs, summing to 50 s.", "r²SCAN relaxation (12 atoms, 32 k-points, 6 steps): 13 s on 4 vCPUs (Intel Xeon 6975P-C).", "r²SCAN single point with band energies, 2 runs (12 atoms, 36 k-points): 8 s (bands at 57 k-points) and 8 s (bands at 8 k-points) on 4 vCPUs.", "r²SCAN+SOC single point with band energies (12 atoms, 36 k-points, bands at 11 k-points): 28 s on 4 vCPUs (AMD EPYC).", "Together these used 8.5 vCPU-minutes."]}}